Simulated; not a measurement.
{"formula": "Na2ThGeS4", "space_group": "P2/m", "property": "refractive index and optical absorption", "method": {"name": "r²SCAN by independent particles, moved to HSE06's gap, without excitons, local fields, phonons or spin–orbit coupling", "program": "dft", "known_error": "In our tests on 54 crystals with direct gaps over 1.2 eV, it missed the refractive index measured below the gap by 3% on average, while Abbe numbers were about a quarter too high, and absorption near the edge was often only half the measured."}, "notes": ["The onsets share the error of HSE06's gap. In our tests on 150 semiconductors to which it gave 1 to 4 eV, HSE06 missed the measured gap by 0.3 eV on average, and was up to about 1 eV too narrow in ionic ones.", "Coordinates of k are in the reciprocal axes of the conventional cell.", "The remaining notes are on the crystal's structure and ground state.", "The gap in r²SCAN is typically 20 to 30% too narrow, by our tests."], "structure": {"cell": {"a": 6.968, "b": 4.078, "c": 6.951, "beta": 109.14}, "sites": [["Na", "1a", 0, 0, 0], ["Na", "1e", 0.5, 0.5, 0], ["Th", "1f", 0, 0.5, 0.5], ["Ge", "1g", 0.5, 0, 0.5], ["S", "2m", 0.2456, 0, 0.7314], ["S", "2n", 0.2574, 0.5, 0.2737]], "relaxed_in": "r²SCAN", "starting_structure": "a calculated one from the Alexandria database"}, "values": {"refractive_index_at_long_wavelengths": 2.54, "electronic_permittivity": 6.44, "refractive_index_at_589_nm": 2.75, "refractive_index_at_589_nm_by_polarisation": {"perpendicular to the ab plane": 2.51, "along b": 2.84, "along a": 2.88}, "birefringence_at_long_wavelengths": 0.279, "birefringence_at_589_nm": 0.379, "abbe_number": null, "onset_of_direct_absorption_at_1_per_μm_eV": 2.96, "onset_above_band_gap_eV": 0.76, "onset_of_direct_absorption_at_10_per_μm_eV": 3.34, "direct_absorption_at_589_nm_per_μm": 0, "efficiency_of_an_ideal_solar_cell_0.5_μm_thick_by_direct_absorption_percent": 4.4}, "ground_state": {"method": "r²SCAN", "program": "dft", "energy_above_hull_meV_per_atom": 94, "magnetic_order": "none"}, "notes_on_the_results": {"notes": ["Every transition is moved up by 0.36 eV, which makes the least direct gap 2.49 eV, as in HSE06. The band gap in HSE06 is 2.20 eV, and without phonons nothing is absorbed between the two.", "The transition across r²SCAN's least direct gap, at the zone-boundary point k = (0.5, 0, −0.5), is weak: its Kane energy 2|p|²/m is 0.02 eV, as a mean over polarisations. The first transition at that point whose mean Kane energy is 1 eV or more lies 0.97 eV higher.", "Direct absorption that is under 1 per μm, but can still matter in a thick piece, begins at the least direct gap of 2.49 eV.", "Some polarisation reaches 1 per μm at 2.92 eV, and at 3.27 eV all of them do, a spread of 0.35 eV. The first polarisation lies along b and the last at 10° from c, 90° apart.", "Up to 9 eV, the mean ε₂, smoothed by 0.1 eV, has peaks of 11 at 4.7 eV and 5.8 at 8.3 eV.", "The mean index rises by 0.1974 from 656 to 486 nm, for an Abbe number of 8.9, which doesn't count, since the crystal absorbs at or near those wavelengths.", "Sunlight (AM1.5G) offers 10.6 mA/cm² above the band gap of 2.20 eV, of which a film 500 nm thick on a mirror, with no reflection at its front, absorbs 2.6 by direct transitions. With only the radiative loss of a perfect absorber with that gap, a film's efficiency would be 4.4%."]}, "run_times": {"this_property": ["HSE06 single point with band energies (8 atoms, 54 k-points, bands at 7 k-points): 14 s on 16 vCPUs (AMD EPYC).", "r²SCAN single point with independent-particle optics (8 atoms, 96 k-points, 24-point k-mesh for the optics, 82 bands, k·p interpolation between the k-points): 75 s on 4 vCPUs (Intel Xeon).", "r²SCAN single point with independent-particle optics (8 atoms, 96 k-points, 1 k-point for the optics, 27 empty bands): 19 s on 4 vCPUs (Intel Xeon).", "Together these used 10 vCPU-minutes."]}}